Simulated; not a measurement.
{"formula": "BaZrGe2O7", "space_group": "C2", "property": "spontaneous polarisation and its reversal", "method": {"name": "r²SCAN, by the Berry phase along a path from a relaxed non-polar structure, at 0 K", "program": "The DFT code, with our own scripts for that structure, the path, the branch and the barrier", "known_error": "No measurement tests this route's polarisation, but those of 22 ferroelectric phases were typically 28% from the measured ones in our tests."}, "notes": ["The polarisation by this route is the change from the reference, a non-polar structure halfway to the reversed crystal, on the one branch that the Berry phase follows over 7 points of a path from there to the crystal, which are interpolated and not relaxed. It is the charge that this route carries, and one that moves other atoms, or turns whole molecules, can give another size or the opposite sign.", "The reference was relaxed with its symmetry held, and is given with its own axes, origin and order of sites.", "The shifts of the crystal's sites run from the reference to the crystal, and are measured from the mean of the O atoms.", "The reference is the top of the path. Another route could be easier.", "The ideal field comes from the path's steepest slope of the energy against the polarisation, with the whole crystal turning over at once. Real crystals switch at far lower fields, by moving the walls between domains, if they don't break down first.", "Of two far references that were found, DFT was given only the one that a learned potential, PET-OMat, chose after relaxing each itself. No value here is the potential's.", "References were sought only in the crystal's primitive cell. An antipolar order that needs a larger cell wasn't tried, and could lie far lower, even below the crystal.", "The remaining notes are on the crystal's structure and ground state.", "The gap in r²SCAN is typically 20 to 30% too narrow, by our tests."], "caution": "Some of these results are doubtful; see the notes after them.", "values": {"spontaneous_polarisation_μC_per_cm2": null, "switching_barrier_upper_bound_meV_per_atom": 451, "polar_well_depth_upper_bound_meV_per_atom": null, "ideal_switching_field_upper_bound_MV_per_cm": 116, "polarisation_by_this_route_μC_per_cm2": 111, "its_components_along_the_axes_μC_per_cm2": {"b": -111}, "quanta_between_branches_μC_per_cm2": {"b": 90.0}, "shifts_along_the_polarisation_Å": {"Ba": 1.07, "Zr": 0.29, "Ge": 0.93, "O1": -0.61, "O2": 0.38, "O3": 0.0, "O4": -0.08}, "reference_band_gap_eV": 1.48, "reference_energy_above_the_crystal_meV_per_atom": 451, "reference_structure": {"space_group": "C2/m", "cell": {"a": 7.381, "b": 6.931, "c": 5.29, "beta": 93.24}, "sites": [["Ba", "2a", 0, 0, 0], ["Zr", "2b", 0, 0.5, 0], ["Ge", "4f", 0.25, 0.25, 0.5], ["O", "2c", 0, 0, 0.5], ["O", "4i", 0.3371, 0, 0.3363], ["O", "8j", 0.1644, 0.3104, 0.199]]}}, "structure": {"cell": {"a": 7.39, "b": 8.972, "c": 4.878, "beta": 98.95}, "sites": [["Ba", "2a", 0, 0, 0], ["Zr", "2a", 0, 0.587, 0], ["Ge", "4c", 0.2139, 0.2656, 0.433], ["O", "2b", 0, 0.1872, 0.5], ["O", "4c", 0.1349, 0.7664, 0.2594], ["O", "4c", 0.1669, 0.4296, 0.2391], ["O", "4c", 0.2057, 0.628, 0.7733]], "relaxed_in": "r²SCAN", "starting_structure": "a calculated one from the Alexandria database"}, "ground_state": {"method": "r²SCAN", "program": "dft", "energy_above_hull_meV_per_atom": 49, "magnetic_order": "none"}, "notes_on_the_results": {"notes": ["The polarisation is given as this route's and not as the crystal's, since a path with a barrier of over 300 meV per atom doesn't show that a field could reverse the crystal.", "The path has a gap at every point that was calculated.", "The reference lies so high that it says little of how firmly the crystal is polar, and no depth is given for the polar well.", "The search went on to far references, which take a large shear, or a shift of over 1.2 Å for some atom or 0.56 Å as a root mean square. Their paths' values are printed only for comparison, since a real crystal may well not switch by so long a route.", "A far one, in space group C222, lies 398 meV per atom above the crystal. Its unrelaxed path's barrier is 398 meV per atom, and it carries 20.9 μC/cm²."]}, "run_times": {"this_property": ["r²SCAN relaxation, 4 runs (11 atoms): from 9 s (75 k-points, 2 steps) to 21 s (54 k-points, 10 steps) on 4 vCPUs (AMD EPYC), summing to 57 s.", "r²SCAN single point, 2 runs (11 atoms, 288 k-points): 16 to 17 s each on 4 vCPUs (AMD EPYC).", "r²SCAN single point with band energies, 5 runs (11 atoms): from 8 s (75 k-points, bands at 5 k-points) to 23 s (60 k-points, bands at 91 k-points) on 4 vCPUs (AMD EPYC), summing to 72 s.", "r²SCAN single point with Berry-phase polarisation, 15 runs (11 atoms, 7×7×7 k-mesh): 23 to 41 s each on 4 vCPUs (AMD EPYC), summing to 8.0 min.", "r²SCAN single point with Berry-phase polarisation (11 atoms, 7×7×7 k-mesh): 11 s on 16 vCPUs (AMD EPYC).", "The learned potential PET-OMat, screening of polarisation-switching paths (11 atoms, 2 paths): 15 s on 4 vCPUs (AMD EPYC).", "Together these used 47 vCPU-minutes."]}}